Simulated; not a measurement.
{"formula": "NdMoReO8", "space_group": "P2_1/c", "property": "band gap", "method": {"name": "HSE06, without phonons or spin–orbit coupling, but for the values that name the coupling", "program": "our DFT code"}, "notes": ["Real 4f levels can lie within the gap, and absorb light below it.", "Coordinates of k are in the reciprocal axes of the conventional cell.", "The remaining notes are on the crystal's structure and ground state.", "Nd is calculated as trivalent, with its 4f electrons held in the core, so their moment and levels are left out. Its PAW file is pslibrary's, regenerated with an added f projector that was set by agreement with VASP.", "The ground state's values with spin–orbit coupling are our DFT code's without it, plus the changes that VASP finds in r²SCAN, since our DFT code can't add it with our PAW files that hold 4f electrons in the core."], "values": {"band_gap_eV": 4.95, "gap_type": "indirect, but nearly direct", "valence_top_at": "zone-boundary point k = (0.5, 0, 0)", "conduction_bottom_at": "Γ", "least_direct_gap_eV": 4.96, "least_direct_gap_at": "Γ", "band_gap_with_spin_orbit_eV": 4.87, "least_direct_gap_with_spin_orbit_eV": 4.88}, "structure": {"cell": {"a": 6.214, "b": 9.854, "c": 13.16, "beta": 111.43}, "sites": [["Nd", "4e", 0.1809, 0.2383, 0.3754], ["Mo", "4e", 0.1547, 0.6647, 0.921], ["Re", "4e", 0.3726, 0.0093, 0.1533], ["O", "4e", 0.052, 0.1751, 0.5167], ["O", "4e", 0.077, 0.7219, 0.3093], ["O", "4e", 0.1656, 0.0004, 0.3725], ["O", "4e", 0.1577, 0.6033, 0.6513], ["O", "4e", 0.3034, 0.0755, 0.0238], ["O", "4e", 0.3638, 0.0745, 0.8078], ["O", "4e", 0.3933, 0.1376, 0.245], ["O", "4e", 0.4268, 0.7115, 0.0168]], "relaxed_in": "r²SCAN", "starting_structure": "a measured one from the Crystallography Open Database"}, "ground_state": {"method": "r²SCAN", "program": "our DFT code", "energy_above_hull_meV_per_atom": 0, "band_gap_eV": 3.9, "band_gap_with_spin_orbit_eV": 3.82, "magnetic_order_without_4f_moments": "none"}, "notes_on_the_results": {"notes": ["The gap with spin–orbit coupling is HSE06's, less the 0.08 eV that the coupling takes from the gap in VASP's r²SCAN on this structure. That is only an estimate. The least direct gap with it is estimated in the same way. The coupling can't be added in our DFT code, since our PAW files with 4f electrons in the core are only scalar-relativistic."], "on_the_method": {"known_error": "In our tests on 35 oxides of early transition metals to which it gave over 4 eV, HSE06's gap was always wider than the measured one, mostly an edge of absorption, by 1.0 eV on average."}}, "run_times": {"this_property": ["Our DFT code, HSE06 single point with band energies (44 atoms, 12 k-points, bands at 7 k-points): 7.7 min on 32 vCPUs (Intel Xeon)."]}}